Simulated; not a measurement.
{"formula": "Ru2Sb3As", "space_group": "Pm", "property": "refractive index and optical absorption", "method": {"name": "r²SCAN by independent particles, moved to HSE06's gap, without excitons, local fields, phonons or spin–orbit coupling", "program": "dft", "known_error": "In our tests on 54 crystals with direct gaps over 1.2 eV, it missed the refractive index measured below the gap by 3% on average, while Abbe numbers were about a quarter too high, and absorption near the edge was often only half the measured."}, "notes": ["If p, d or f levels of Sb form a band edge, spin–orbit coupling mixes them, which can brighten a weak or forbidden transition, though not one that parity forbids, and can shrink the spread between polarisations.", "The onsets share the error of HSE06's gap. In our tests on 13 compounds of Ru, Rh or Os without moments, to which it gave under 2.3 eV, HSE06's gap was always wider than the measured one, by 0.35 eV on average.", "Coordinates of k are in the reciprocal axes of the conventional cell."], "caution": "Some of these results are doubtful; see the notes after them.", "structure": {"cell": {"a": 5.848, "b": 3.167, "c": 6.598, "beta": 91.24}, "sites": [["Ru", "1a", 0, 0, 0], ["Ru", "1b", 0.4784, 0.5, 0.4829], ["Sb", "1a", 0.1669, 0, 0.6357], ["Sb", "1a", 0.8023, 0, 0.3508], ["Sb", "1b", 0.6572, 0.5, 0.8593], ["As", "1b", 0.2995, 0.5, 0.1331]], "relaxed_in": "r²SCAN", "starting_structure": "a calculated one from the Open Quantum Materials Database"}, "values": {"refractive_index_at_long_wavelengths": 4.42, "electronic_permittivity": 19.5, "refractive_index_at_589_nm": 4.82, "refractive_index_at_589_nm_by_polarisation": {"along b": 4.42, "at 25° from c": 4.9, "at 24° from a": 5.14}, "birefringence_at_long_wavelengths": 0.739, "birefringence_at_589_nm": 0.719, "abbe_number": null, "onset_of_direct_absorption_at_1_per_μm_eV": 1.08, "onset_above_band_gap_eV": 0.66, "onset_of_direct_absorption_at_10_per_μm_eV": 1.32, "direct_absorption_at_589_nm_per_μm": 21, "efficiency_of_an_ideal_solar_cell_0.5_μm_thick_by_direct_absorption_percent": 7.0}, "ground_state": {"method": "r²SCAN", "program": "dft", "energy_above_hull_meV_per_atom": 37, "magnetic_order": "none"}, "notes_on_the_results": {"notes": ["Every transition is moved up by 0.35 eV, which makes the least direct gap 0.95 eV, as in HSE06. The band gap in HSE06 is 0.42 eV, and without phonons nothing is absorbed between the two.", "The transition across r²SCAN's least direct gap, at a point near k = (0.04, 0.25, −0.3), is weak: its Kane energy 2|p|²/m is 0.02 eV, as a mean over polarisations. The first transition at that point whose mean Kane energy is 1 eV or more lies 2.08 eV higher.", "Some polarisation reaches 1 per μm at 1.05 eV, and at 1.16 eV all of them do, a spread of 0.11 eV. The first polarisation lies at 24° from c and the last along b, 90° apart.", "Up to 8 eV, the mean ε₂, smoothed by 0.1 eV, has a peak of 29 at 3.9 eV.", "Light of 589 nm lies above the direct gap, so the index there is the real part of a complex one, which we haven't tested and which can change fast with the wavelength. The mean index rises by 0.3059 from 656 to 486 nm, for an Abbe number of 12.5, which doesn't count, since the crystal absorbs at or near those wavelengths.", "Sunlight (AM1.5G) offers 66.8 mA/cm² above the band gap of 0.42 eV, of which a film 500 nm thick on a mirror, with no reflection at its front, absorbs 45.7 by direct transitions. With only the radiative loss of a perfect absorber with that gap, a film's efficiency would be 7.0%. With so indirect a gap a real film also absorbs with a phonon's help, as silicon does, and could be far more efficient.", "The remaining notes are on the crystal's structure and ground state.", "In r²SCAN, a gap as narrow as this crystal's is often half the real one, or less."]}, "run_times": {"this_property": ["HSE06 single point with band energies, 3 runs (6 atoms, 120 k-points): from 20 s (bands at 15 k-points) to 27 s (bands at 7 k-points) on 16 vCPUs (AMD EPYC), summing to 73 s.", "r²SCAN single point with independent-particle optics (6 atoms, 252 k-points, 63-point k-mesh for the optics, 81 bands, k·p interpolation between the k-points): 47 s on 4 vCPUs (AMD EPYC).", "r²SCAN single point with independent-particle optics (6 atoms, 252 k-points, 1 k-point for the optics, 20 empty bands): 36 s on 4 vCPUs (AMD EPYC).", "Together these used 25 vCPU-minutes."]}}